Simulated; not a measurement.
{"formula": "Cs3CeDy3Se8", "space_group": "R-3m", "property": "band gap", "method": {"name": "HSE06, without phonons or spin–orbit coupling", "program": "our DFT code", "known_error": "In our three tests on gaps that end in an empty f level, HSE06 without spin–orbit coupling lay 0 to 1.1 eV above the measured optical gap."}, "notes": ["Real 4f levels can lie within the gap, and absorb light below it.", "Coordinates of k are in the reciprocal axes of the conventional cell.", "The remaining notes are on the crystal's structure and ground state.", "Dy is calculated as trivalent, with its 4f electrons held in the core, so their moment and levels are left out. Its PAW file is pslibrary's, regenerated with an added f projector that was set by agreement with VASP.", "r²SCAN leaves the 4f electron of trivalent Ce at the Fermi level, which can make an insulator a metal. A partly filled 4f shell has several states in r²SCAN, and a calculation can end in one that is up to 0.1 eV per atom above the lowest."], "caution": "The crystal's structure or ground state is in some doubt; see the notes after the results.", "values": {"band_gap_eV": 1.93, "gap_type": "indirect", "valence_top_at": "Γ", "conduction_bottom_at": "zone-boundary point k = (0, 0, 1.5)", "least_direct_gap_eV": 1.99, "least_direct_gap_at": "zone-boundary point k = (0, 0, 1.5)"}, "structure": {"cell": {"a": 8.337, "c": 25.284}, "sites": [["Cs", "9d", 0.5, 0, 0.5], ["Ce", "3a", 0, 0, 0], ["Dy", "9e", 0.5, 0, 0], ["Se", "6c", 0, 0, 0.2717], ["Se", "18h", 0.1667, 0.8333, 0.0615]], "relaxed_in": "r²SCAN+rVV10", "starting_structure": "a calculated one from the Alexandria database"}, "ground_state": {"method": "r²SCAN+rVV10", "program": "our DFT code", "energy_above_hull_meV_per_atom": 18, "band_gap_eV": 1.05, "magnetic_order_without_the_4f_moments_of_Dy": "none"}, "notes_on_the_results": {"notes": ["The remaining notes are on the crystal's structure and ground state.", "Its Ce comes out tetravalent, with no moment, which is doubtful in a compound without N, O, F or Cl: in our tests Ce was trivalent in all 30 such compounds that had a gap and a measured structure, though most of their formulas ask for that. So the real crystal, if it exists, may have moments on Ce, and then a narrower gap or none, whatever the method's usual error."]}, "run_times": {"this_property": ["Our DFT code, HSE06 single point with band energies (15 atoms, 50 k-points, bands at 2 k-points): 2.7 min on 32 vCPUs (Intel Xeon)."]}}